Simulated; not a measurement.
{"formula": "La3Zn2Si2", "space_group": "C2/m", "property": "plasma frequency and Fermi velocity", "method": {"name": "r²SCAN", "program": "The DFT code and BoltzTraP2 26.3.1", "known_error": "In our tests on 28 metals, its plasma frequencies missed the measured ones by 13% in the median and were mostly too high, most of all in the magnets Fe and FeSn, at 1.7 and 2.6 times the measured."}, "notes": ["BoltzTraP2 interpolated the bands from 897 irreducible k-points. The sums over the Fermi surface are at 300 K, without spin–orbit coupling. The plasma frequency is Drude's, unscreened. All electrons are taken to have one mean free path λ, which isn't calculated. Correlations that make electrons heavier are left out."], "caution": "The crystal's structure or ground state is in some doubt; see the notes after the results.", "structure": {"cell": {"a": 11.162, "b": 4.533, "c": 7.072, "beta": 108.39}, "sites": [["La", "2a", 0, 0, 0], ["La", "4i", 0.1773, 0, 0.6013], ["Zn", "4i", 0.2945, 0, 0.0803], ["Si", "4i", 0.4899, 0, 0.6676]], "relaxed_in": "r²SCAN", "starting_structure": "a calculated one from the Alexandria database"}, "values": {"plasma_frequency_eV": 3.01, "rms_fermi_velocity_1e5_m_per_s": 3.62, "resistivity_times_mean_free_path_1e-16_ohm_m2": 20.9, "lowest_plasma_frequency_eV": 2.65, "highest_plasma_frequency_eV": 3.54, "resistivity_times_mean_free_path_along_best_axis_1e-16_ohm_m2": 15.2, "resistivity_times_mean_free_path_along_worst_axis_1e-16_ohm_m2": 26.5}, "ground_state": {"method": "r²SCAN", "program": "dft", "energy_above_hull_meV_per_atom": 45, "magnetic_order": "none"}, "notes_on_the_results": {"notes": ["The plasma frequency is 3.54 eV at 4° from the normal to the ab plane, 2.76 along b and 2.65 at 4° from a, with a root mean square of 3.01. On their own k-mesh, these sums have 0.64 states per eV and atom at the Fermi level.", "The resistivity times λ is 15.2 × 10⁻¹⁶ Ω m² at 3° from the normal to the ab plane, 25.0 at 3° from a and 26.5 along b, with a harmonic mean of 20.9.", "The remaining notes are on the crystal's structure and ground state.", "The crystal lies 45 meV per atom above another structure of this formula, one built by analogy with a form of La₃Zn₂Ge₂, in space group Immm."]}, "run_times": {"this_property": ["r²SCAN single point with band energies, 5 runs (7 atoms, 288 k-points): from 11 s (bands at 138 k-points) to 17 s (bands at 320 k-points) on 16 vCPUs, summing to 68 s.", "BoltzTraP2, band interpolation and Boltzmann transport, 3 runs (7 atoms): from 2 s (4 bands, 138 irreducible k-points) to 4 s (5 bands, 897 irreducible k-points) on 4 vCPUs (AMD EPYC), summing to 8 s.", "Together these used 19 vCPU-minutes."]}}